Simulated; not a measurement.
{"formula": "La2SnS5", "space_group": "Pbam", "property": "infrared spectrum", "method": {"name": "r²SCAN, from the harmonic vibrations at Γ and the Born charges", "program": "dft", "known_error": "In our tests of r²SCAN on 200 measured infrared and Raman lines of 41 crystals, half of the frequencies were within 1.6% and nine in ten within 7%, soft ones worst, but no intensity was compared with a measurement."}, "notes": ["By symmetry, the optical modes are 6Ag + 6B1g + 3B2g + 3B3g, seen in Raman spectra alone; 4B1u + 9B2u + 9B3u, seen in infrared spectra alone; and 5Au, seen in neither.", "Only a few kinds of bond are examined in naming a mode's motion, so it may also stretch others.", "The lines are at their harmonic, transverse frequencies. Stability away from Γ wasn't calculated. Intensities are areas, averaged over directions and for a mole of the formula as it's written. A relative one has the largest as 100, and is null where symmetry forbids the line. Brackets give the direction of the field that is absorbed. Only the main shares of the kinetic energy are given.", "The values leave out spin–orbit coupling."], "caution": "Some of these results are doubtful; see the notes after them.", "values": {"infrared_active_lines": 22, "strongest_line_cm-1": null}, "structure": {"cell": {"a": 7.978, "b": 11.352, "c": 4.024}, "sites": [["La", "4g", 0.0742, 0.3312, 0], ["Sn", "2b", 0, 0, 0.5], ["S", "2d", 0, 0.5, 0.5], ["S", "4g", 0.1867, 0.0697, 0], ["S", "4h", 0.1431, 0.7987, 0.5]], "relaxed_in": "r²SCAN", "starting_structure": "a calculated one from the Materials Project"}, "ground_state": {"method": "r²SCAN", "program": "dft", "energy_above_hull_meV_per_atom": 0, "magnetic_order": "none"}, "notes_on_the_results": {"notes": ["In r²SCAN the gap is only 0.20 eV, under the 0.3 eV that we ask of an infrared spectrum. So the spectrum's numbers are only as calculated, and none but the number of lines counts as a value.", "The Born charges, as means over directions and each element's atoms, are 4.41 for La, 4.55 for Sn and −2.67 for S. A line's dipole needn't follow from the mean Born charges, since their principal values run from 3.82 to 5.48 for Sn and from −3.96 to −1.90 for S.", "The remaining notes are on the crystal's structure and ground state.", "In r²SCAN, a gap as narrow as this crystal's is often half the real one, or less."]}, "run_times": {"this_property": ["r²SCAN DFPT Γ-point phonons, permittivity and Born charges with their ground state (16 atoms, 120 k-points, further k-points of its own for the field's response): 2.0 min on 16 vCPUs (AMD EPYC)."]}}